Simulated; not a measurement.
{"formula": "TaW7", "space_group": "Im-3m", "property": "surface energy and work function", "of": {"face": "(1 0 0)", "terminations": ["4 W, with TaW3 at 1.59 Å beneath it as cut", "TaW3, with 4 W at 1.59 Å beneath it as cut"]}, "method": {"name": "r²SCAN on a slab", "program": "dft", "known_error": "In our r²SCAN tests, work functions were 0.2 eV too low on average and up to 0.7 (37 faces of 16 crystals), and five elements' mean surface energies within 21% of measurement; compounds' are untested."}, "notes": ["The surface stress is rough: in our test on one face of a metal, it went from 0.8 to 1.9 N/m with the mesh and the thickness.", "The cut breaks 44.5 W–W (2.75 to 3.18 Å) and 14.8 Ta–W (2.75 to 3.18 Å) bonds per nm², for the two new faces together.", "The slab's two sides differ, so its energy and stress are their means, and any pair of numbers is in the order of the terminations.", "The slab is bare and stoichiometric. A learned potential (PET-OMat) chose its cut and starting positions, from which r²SCAN relaxed it, with its middle held. A reconstruction may have been missed, and no other thickness was tried.", "The values leave out spin–orbit coupling."], "values": {"mean_surface_energy_J_per_m2": 4.37, "work_function_eV": [4.16, 4.02], "mean_tensile_surface_stress_averaged_over_directions_N_per_m": 3.3, "outer_atoms_move_out_from_slab_middle_A": [{"W": -0.11}, {"Ta": 0.01, "W": -0.18}]}, "structure": {"cell": {"a": 6.361}, "sites": [["Ta", "2a", 0, 0, 0], ["W", "6b", 0, 0.5, 0.5], ["W", "8c", 0.25, 0.25, 0.25]], "relaxed_in": "r²SCAN", "starting_structure": "an ordered model of a disordered alloy, made by putting other elements into a structure from the Materials Project or the Crystallography Open Database and relaxing it with the learned potential PET-OMat", "slab": {"atoms": 32, "thickness_A": 12.7, "surface_cell": {"a": 6.36, "b": 6.36, "gamma": 90.0}}}, "ground_state": {"method": "r²SCAN", "program": "dft", "energy_above_hull_meV_per_atom": 2, "magnetic_order": "none"}, "notes_on_the_results": {"notes": ["Another cut of this face gives 4.16 J/m²."]}, "run_times": {"this_property": ["The learned potential PET-OMat, first guess at the structure, which DFT may not use (8 atoms): 8 s on 4 vCPUs (Intel Xeon).", "The learned potential PET-OMat, screening and relaxations of candidate slabs, 3 runs (at most 112 atoms): from 29 s (1 face) to 52 s (7 faces) on 16 vCPUs (AMD EPYC), summing to 1.9 min.", "r²SCAN relaxation in a fixed cell, 5 runs (cell with vacuum): from 26 s (24 atoms, 49 k-points, 5 steps) to 1.9 min (32 atoms, 35 k-points, 6 steps) on 16 vCPUs, summing to 4.6 min.", "r²SCAN single point, 6 runs: from 18 s (24 atoms, 100 k-points, cell with vacuum) to 65 s (32 atoms, 81 k-points, cell with vacuum) on 16 vCPUs, summing to 4.8 min.", "r²SCAN single point, 2 runs (8 atoms): 39 s (1,500 k-points) and 61 s (1,701 k-points) on 4 vCPUs (AMD EPYC).", "Together these used 3.1 vCPU-hours.", "These runs were for 5 cuts of its faces together."]}}